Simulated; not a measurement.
{"formula": "Gd2RuB6", "space_group": "Pbam", "property": "magnetic ground state among collinear orders", "method": {"name": "r²SCAN", "program": "dft", "known_error": "On compounds whose moments are Gd's in our tests, it told rightly whether a magnet has a net moment or is an antiferromagnet in 74 of 88, and gave a net moment to 14 of the 68 antiferromagnets. Its competing phases and elements may have used any of our builds. Put on one zero, their energies agreed within 0.13 meV per atom in nine of ten, but about one magnetic run in fifty ended in another state."}, "notes": ["The moments are spins alone, and a site's is that within a sphere whose radius is about 0.4 of its atom's shortest bond.", "A label such as Gd1 counts that element's sites, in the structure's order.", "The polarisation is averaged over about 0.1 eV.", "r²SCAN can choose the wrong magnetic order in a metal."], "caution": "Some of these results are doubtful; see the notes after them.", "values": {"magnetic_order": "ferromagnetic", "kind_of_order_is_decided_in_this_method": false, "net_moment_μB_per_formula_unit": 14.04, "magnetisation_T": 1.66, "site_moments_μB": {"Gd1": 6.96, "Gd2": 6.98, "Ru": -0.06, "B3": -0.04}, "spin_polarisation_at_fermi_level_percent": 57, "list_of_orders": [{"order": "parallel spins", "energy_meV_per_magnetic_atom": 0}, {"order": "spins opposed in none of the Gd1–Gd1 pairs at 3.10 Å, 1/4 of the Gd1–Gd2 pairs at 3.49 Å and half of the Gd2–Gd2 pairs at 5.94 Å", "energy_meV_per_magnetic_atom": 2.1}, {"order": "spins opposed in none of the Gd1–Gd1 pairs at 3.10 Å, half of the Gd1–Gd2 pairs at 3.49 Å and all of the Gd2–Gd2 pairs at 5.94 Å", "energy_meV_per_magnetic_atom": 3.7}, {"order": "spins opposed in all of the Gd1–Gd1 pairs at 3.10 Å, half of the Gd1–Gd2 pairs at 3.49 Å and none of the Gd2–Gd2 pairs at 5.94 Å", "energy_meV_per_magnetic_atom": 9.4}]}, "structure": {"cell": {"a": 9.217, "b": 11.56, "c": 3.696}, "sites": [["Gd", "4g", 0.0556, 0.1265, 0], ["Gd", "4g", 0.1755, 0.4133, 0], ["Ru", "4g", 0.1383, 0.6786, 0], ["B", "4h", 0.014, 0.287, 0.5], ["B", "4h", 0.0543, 0.5681, 0.5], ["B", "4h", 0.1152, 0.9681, 0.5], ["B", "4h", 0.1334, 0.8135, 0.5], ["B", "4h", 0.21, 0.232, 0.5], ["B", "4h", 0.2464, 0.5801, 0.5]], "relaxed_in": "r²SCAN", "starting_structure": "a calculated one from the Open Quantum Materials Database"}, "ground_state": {"method": "r²SCAN", "program": "dft", "energy_above_hull_meV_per_atom": 0}, "notes_on_the_results": {"notes": ["By their coarse meshes of k-points, the list's energies can be several meV off.", "The magnetic order is undecided, since the lowest states are too close to rank with confidence. One of them has a net moment of 10.5 μB per formula unit, and the values are for another.", "This is the lowest state found from 53 collinear starts. The list's distances and energies, per Gd, are from rougher runs with fewer k-points, on the structure relaxed from parallel spins. With the full k-points, and relaxed only where that promised a gain, the best other state lies 2.2 meV per Gd higher. The list leaves out further states, from +3.9 up."]}}